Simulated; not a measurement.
{"formula": "YRu2Si2", "space_group": "I4/mmm", "property": "vacancy", "of": {"defect": "Y vacancy", "charge": 0}, "method": {"name": "r²SCAN supercell, relaxed in a fixed cell", "program": "dft", "known_error": "In 25 pure metals the vacancy's energy was 0.3 eV from the measured one on average and up to 1.1 eV off; no alloy or metallic compound was checked, and of magnetic compounds only two oxides, whose O vacancies were 0.3 and 0.9 eV too high."}, "notes": ["It is in a supercell of 50 atoms that repeats every 9.3 Å.", "In the compound the chemical potential of Y is at most its element's, and wherever it is lower, the vacancy costs less by as much."], "structure": {"cell": {"a": 4.166, "c": 9.533}, "sites": [["Y", "2a", 0, 0, 0], ["Ru", "4d", 0, 0.5, 0.25], ["Si", "4e", 0, 0, 0.367]], "relaxed_in": "r²SCAN", "starting_structure": "a calculated one from the Materials Project"}, "values": {"formation_energy_with_its_atom_put_in_its_element_eV": 5.09, "the_same_with_no_atom_moved_eV": 5.13, "element_as": "hcp Y (space group P6_3/mmc, ferromagnetic in r²SCAN, unlike the real metal; the moments lower that metal by about 40 meV per Y atom)", "change_of_net_moment_muB": 0.0}, "ground_state": {"method": "r²SCAN", "program": "dft", "energy_above_hull_meV_per_atom": 0, "magnetic_order": "none"}, "notes_on_the_results": {"notes": ["Relaxing moves the nearest atoms: 8 Ru by 0.01 Å inwards; 10 Si by 0.01 Å inwards.", "A learned potential (PET-OMat) gave DFT its first guess, and found no other low minimum by pushing the atoms around this vacancy."]}, "run_times": {"this_property": ["The learned potential PET-OMat, relaxations of a supercell with a vacancy (49 atoms, 1 defect position): 34 s on 16 vCPUs (AMD EPYC).", "r²SCAN relaxation in a fixed cell, 2 runs (3×3×3 k-mesh, 4 steps): 31 s (50 atoms) and 35 s (49 atoms) on 16 vCPUs (AMD EPYC).", "r²SCAN single point, 5 runs: from 19 s (5 atoms, 2,000 k-points) to 2.4 min (49 atoms, 200 k-points) on 16 vCPUs (AMD EPYC), summing to 4.4 min.", "r²SCAN single point (5 atoms, 270 k-points): 7 s on 4 vCPUs (AMD EPYC).", "Together these used 97 vCPU-minutes.", "Its runs, timed or not, include those on the perfect crystal, but not any shared ones behind its element's energy."]}}